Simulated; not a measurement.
{"formula": "TiPd6Au", "space_group": "P4/mmm", "property": "plasma frequency and Fermi velocity", "method": {"name": "r²SCAN", "program": "The DFT code and BoltzTraP2 26.3.1", "known_error": "In our tests on 28 metals, its plasma frequencies missed the measured ones by 13% in the median and were mostly too high, most of all in the magnets Fe and FeSn, at 1.7 and 2.6 times the measured."}, "notes": ["BoltzTraP2 interpolated the bands from 1080 irreducible k-points. The sums over the Fermi surface are at 300 K, without spin–orbit coupling. The plasma frequency is Drude's, unscreened. All electrons are taken to have one mean free path λ, which isn't calculated. Correlations that make electrons heavier are left out."], "structure": {"cell": {"a": 5.597, "c": 3.874}, "sites": [["Ti", "1a", 0, 0, 0], ["Pd", "2f", 0, 0.5, 0], ["Pd", "4k", 0.2425, 0.2425, 0.5], ["Au", "1c", 0.5, 0.5, 0]], "relaxed_in": "r²SCAN", "starting_structure": "a calculated one from the Alexandria database"}, "values": {"plasma_frequency_eV": 4.37, "rms_fermi_velocity_1e5_m_per_s": 4.09, "resistivity_times_mean_free_path_1e-16_ohm_m2": 12.2, "lowest_plasma_frequency_eV": 4.21, "highest_plasma_frequency_eV": 4.45, "resistivity_times_mean_free_path_along_best_axis_1e-16_ohm_m2": 12.1, "resistivity_times_mean_free_path_along_worst_axis_1e-16_ohm_m2": 12.3}, "ground_state": {"method": "r²SCAN", "program": "dft", "energy_above_hull_meV_per_atom": 5, "magnetic_order": "none"}, "notes_on_the_results": {"notes": ["The plasma frequency is 4.45 eV in the ab plane and 4.21 along c, with a root mean square of 4.37. On their own k-mesh, these sums have 0.66 states per eV and atom at the Fermi level.", "The resistivity times λ is 12.1 × 10⁻¹⁶ Ω m² in the ab plane and 12.3 along c, with a harmonic mean of 12.2."]}, "run_times": {"this_property": ["r²SCAN single point with band energies, 2 runs (8 atoms, 350 k-points): 14 s (bands at 70 k-points) and 24 s (bands at 180 k-points) on 4 vCPUs (AMD EPYC).", "r²SCAN single point with band energies, 5 runs (8 atoms, 350 k-points): from 11 s (bands at 420 k-points) to 15 s (bands at 320 k-points) on 16 vCPUs (AMD EPYC), summing to 65 s.", "BoltzTraP2, band interpolation and Boltzmann transport, 4 runs (8 atoms, 7 bands): from 4 s (70 irreducible k-points) to 10 s (1,080 irreducible k-points) on 4 vCPUs (AMD EPYC), summing to 30 s.", "Together these used 22 vCPU-minutes."]}}